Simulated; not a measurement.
{"formula": "AgBi2SbS5", "space_group": "Cmc2_1", "property": "effective masses", "method": {"name": "r²SCAN+rVV10 without spin–orbit coupling or phonons, as the bare bands' conductivity masses, averaged over each edge's carriers at 300 K", "program": "The DFT code and BoltzTraP2 26.3.1", "known_error": "Without spin–orbit coupling, masses in compounds of Tl, Pb, Bi, Po or At can be far off, and in our tests on two lead chalcogenides were about four times the measured ones or more."}, "notes": ["A carrier's mass is the harmonic mean over directions.", "The distance to the next band is the least at one k-point, among the states within 0.1 eV of the edge.", "Spin–orbit coupling on its heavy atoms can change the masses markedly.", "Coordinates of k are in the reciprocal axes of the conventional cell.", "The remaining notes are on the crystal's structure and ground state.", "The ground state's two gaps alone don't show whether spin–orbit coupling has inverted the bands.", "r²SCAN+rVV10 puts Cu's and Ag's filled d levels too high, so such a compound's gap is typically 0.6 to 1.1 eV too narrow, and can close.", "With spin–orbit coupling a gap in r²SCAN+rVV10 is usually too narrow, unless the bands are inverted, so it needn't be nearer the real one than the gap without."], "caution": "Some of these results are doubtful; see the notes after them.", "values": {"electron_mass_mₑ": 0.3, "electron_masses_by_direction_mₑ": {"along a": 0.18, "along c": 0.36, "along b": 0.7}, "electron_density_of_states_mass_mₑ": 0.32, "effective_density_of_conduction_states_at_300_K_per_cm3": 4.6e+18, "conduction_bottom_at": "zone-boundary point k = (0, 1, 0)", "distance_to_the_next_conduction_band_eV": 0.4, "hole_mass_mₑ": 0.62, "hole_masses_by_direction_mₑ": {"along c": 0.48, "along a": 0.53, "along b": 1.2}, "hole_density_of_states_mass_mₑ": 0.95, "effective_density_of_valence_states_at_300_K_per_cm3": 2.3e+19, "valence_top_at": "near k = (0.07, 1, 0)", "distance_to_the_next_valence_band_eV": 0.1}, "structure": {"cell": {"a": 3.932, "b": 16.979, "c": 13.189}, "sites": [["Ag", "4a", 0, 0.0642, 0], ["Bi", "4a", 0, 0.3752, 0.1962], ["Bi", "4a", 0, 0.4153, 0.7916], ["Sb", "4a", 0, 0.2661, 0.4439], ["S", "4a", 0, 0.0107, 0.1734], ["S", "4a", 0, 0.1205, 0.4424], ["S", "4a", 0, 0.2171, 0.7664], ["S", "4a", 0, 0.2208, 0.0675], ["S", "4a", 0, 0.4478, 0.3785]], "relaxed_in": "r²SCAN+rVV10", "starting_structure": "a calculated one from the Alexandria database"}, "ground_state": {"method": "r²SCAN+rVV10", "program": "dft", "energy_above_hull_meV_per_atom": 51, "magnetic_order": "none"}, "notes_on_the_results": {"notes": ["Spin–orbit coupling may invert these bands, which would make these masses false."]}, "run_times": {"this_property": ["r²SCAN+rVV10 single point with band energies, 6 runs (18 atoms, 81 k-points): from 19 s (bands at 34 k-points) to 57 s (bands at 320 k-points) on 16 vCPUs (AMD EPYC), summing to 3.9 min.", "BoltzTraP2, band interpolation and Boltzmann transport (18 atoms, 6 bands, 468 irreducible k-points): 19 s on 4 vCPUs (Intel Xeon).", "Together these used 64 vCPU-minutes."]}}